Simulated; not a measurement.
{"formula": "TaPdCu", "space_group": "P-6m2", "property": "orbital make-up of the electronic states", "method": {"name": "r²SCAN, with Löwdin's projections of the states", "program": "our DFT code", "known_error": "In our tests on 61 crystals, our DFT code and VASP agreed within 0.05 eV on a centre and 1 point on a share nine times in ten, but another choice of orbitals often changes a share by 10 to 60% of itself, and typically moves a centre by 0.1 eV, or by 0.3 for an early metal's d and 0.7 for a metal's p."}, "notes": ["Our DFT code projects the states on free atoms' orbitals, made orthogonal by Löwdin's method, and our own script averages over energy, so counts and shares are approximate.", "A shell's centre is the mean energy of the middle 80% of its filled states, over all its element's atoms, and its marks are the means around their 10% and 90% points. Its count includes its share of the bonds, so a formally empty shell has one too.", "Energies are from the Fermi level, and states are counted down to −12 eV, or −17 for Ta 5d. A shell may have gaps between its marks, so its centre is a mean and needn't be a level. Weight in a distant band can pull a mark far out, and the centre too.", "Densities of states are of both spins, and are converged to about 5%, except beside narrow peaks and in dips. Those at the Fermi level are averaged over about 0.1 eV, so beside a steep edge they take in its tail.", "The rest of the states lies in shells that aren't named, such as most elements' outer s, or in no orbital, as between the atoms. Most metals' empty p shells aren't projected on, so their neighbours' counts and shares take in part of that weight.", "These states are calculated without spin–orbit coupling, which would split Ta 5d."], "structure": {"cell": {"a": 4.337, "c": 2.694}, "sites": [["Ta", "1a", 0, 0, 0], ["Pd", "1d", "1/3", "2/3", 0.5], ["Cu", "1f", "2/3", "1/3", 0.5]], "relaxed_in": "r²SCAN", "starting_structure": "a calculated one from the Alexandria database"}, "values": {"filled_shells": {"Ta 5d": {"electrons_per_atom": 4.1, "centre_eV": -2.36, "lower_mark_eV": -5.3, "upper_mark_eV": -0.3}, "Pd 4d": {"electrons_per_atom": 9.2, "centre_eV": -3.65, "lower_mark_eV": -5.3, "upper_mark_eV": -1.6}, "Cu 3d": {"electrons_per_atom": 9.7, "centre_eV": -3.01, "lower_mark_eV": -4.5, "upper_mark_eV": -1.8}}, "states_at_the_fermi_level_per_eV_per_atom": 0.69, "mean_states_per_eV_per_atom_in_ranges_from_the_fermi_level": {"−1.5 to 0 eV": 0.81, "−0.3 to 0 eV": 0.81, "0 to 0.3 eV": 0.49, "0 to 1.5 eV": 0.37}, "shares_at_the_fermi_level_percent": {"Ta 5d": 59, "Pd 4d": 16, "Cu 3d": 5, "the rest": 20}, "states_at_the_fermi_level_per_eV_per_atom_of_its_element": {"Ta 5d": 1.22, "Pd 4d": 0.33, "Cu 3d": 0.11}}, "ground_state": {"method": "r²SCAN", "program": "our DFT code", "energy_above_hull_meV_per_atom": 94, "magnetic_order": "none"}, "notes_on_the_results": {"notes": ["Within 1.5 eV of the Fermi level the density of states, per eV and atom and averaged over about 0.1 eV, is highest (1.26) at the lower end of that range. Within 1.5 eV of the Fermi level it is lowest (0.29) at +0.55 eV."]}, "run_times": {"this_property": ["Our DFT code, r²SCAN single point with density of states (3 atoms, 1,300 k-points, 7,776-point k-mesh for the density of states): 22 s on 4 vCPUs (AMD EPYC)."]}}